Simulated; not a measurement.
{"material": "amorphous Ge₄₇Se₃₁Te₂₂", "nominal_atomic_percent": {"Ge": 47.0, "Se": 31.0, "Te": 22.0}, "how_its_cells_were_made": "A learned potential (a NEP) cooled 6 melts of about 100 atoms (starting temperature 1200 K) at 0.7 K/ps, under 0.3 GPa, and another, PET-MAD, annealed them. VASP, in r²SCAN+rVV10 without spin, then relaxed each glass's atoms and volume at 0 K. The melts were cooled under a load, which was chosen to bring six trial glasses near their measured densities. So fast a quench leaves more disorder than a real glass has, and the composition may really crystallise or unmix.", "cells": 6, "density": {"method": "The volume that VASP's r²SCAN+rVV10 gave after the learned potential's quench.", "known_error": "It was about 4% under the measured density in 32 chalcogenide glasses and films.", "g_per_cm3": 5.08}, "thermal_conductivity": {"method": "Calculated by the harmonic theory of Allen and Feldman, in r²SCAN+rVV10 without spin, by our plane-wave PAW DFT code. That relaxed each cell's atoms again at its volume, to 0.003 eV/Å, and found its force constants by perturbation theory, at 300 eV and Γ. They were interpolated to 4×4×4 wavevectors, with the long-ranged forces of the Born charges. Those forces are left out in cells 2, 3 and 5, where the filled and empty levels at that k-point, which may be a defect's, lie within 0.5 eV, and the levels there are smeared by 0.05 eV. A mode's diffusivity sums its couplings to the others by the heat flux, and we gave that sum's delta function a Gaussian's standard deviation of 0.37 to 0.38 meV, which is four spacings of the lower half of the modes. The modes have Bose–Einstein statistics, and the structure is frozen at every temperature. Anharmonicity, the long free paths of sound waves, any electrons' heat and a film's interfaces are left out.", "known_error": "It usually reads low, and it failed its check on changes. For about 35 chalcogenide glasses and films at room temperature, it gave a median of about 0.75 of the measured value, and 0.6 to 1.15 for eight in ten. Most bulk selenides read about 0.7, as did Ge₂Sb₂Te₅, the best-measured film, while one laboratory's films and two Te-rich glasses mostly read high. It followed the changes among bulk Ge–Ga–Se glasses, but among like tellurides it did worse than assuming none. Other temperatures are unchecked, and many such glasses soften or crystallise below 600 K.", "numerical_tests": "In tests on about ten chalcogenide cells, another k-point moved the value at 300 K by up to 4%, and the recommended 500 eV by about 1% at most. Leaving out the Born charges' forces lowered it by 2 to 6%. VASP's force constants, with our own sum, gave 7% more in one cell. Twice the atoms moved GeSe₂'s by −1 ± 3%.", "at_300_k_w_per_m_k": 0.18, "its_standard_error_over_the_cells": 0.003, "by_cell_at_300_k_w_per_m_k": {"1": 0.187, "2": 0.186, "3": 0.173, "4": 0.18, "5": 0.166, "6": 0.185}, "thermal_diffusivity_at_300_k_mm2_per_s": 0.128, "by_temperature_w_per_m_k": {"100 K": 0.163, "150 K": 0.173, "200 K": 0.177, "250 K": 0.178, "300 K": 0.18, "400 K": 0.181, "500 K": 0.181, "600 K": 0.182}}, "minimum_thermal_conductivity": {"method": "Cahill and Pohl's formula, for comparison, with the speeds of sound from Voigt's averages of VASP's r²SCAN+rVV10 elastic constants. For those a learned potential proposed how the ions follow a strain.", "known_error": "It reads high. For about 35 chalcogenides, the value at 300 K was a median 1.3 times the measured one, and 1.1 to 2.1 for eight in ten. Such cells' Young's moduli average about 14% under the measured ones, so the speeds are probably a little low.", "longitudinal_and_transverse_speeds_km_per_s": [2.7, 1.5], "at_300_k_w_per_m_k": 0.33, "at_high_temperature_w_per_m_k": 0.34}, "thermodynamics": {"method": "Our harmonic sums over the same r²SCAN+rVV10 modes of our DFT code, at constant volume.", "known_error": "They weren't checked against measurements. They leave out anharmonicity, expansion, the glass transition and the configurational entropy.", "heat_capacity_j_per_g_k": {"100 K": 0.212, "150 K": 0.247, "200 K": 0.263, "250 K": 0.271, "300 K": 0.276, "400 K": 0.281, "500 K": 0.283, "600 K": 0.285}, "vibrational_entropy_at_300_k_j_per_k_and_mole_of_atoms": 42.5, "zero_point_energy_mev_per_atom": 24.0}, "vibrations": {"method": "Our sums over the same harmonic r²SCAN+rVV10 modes and Allen–Feldman diffusivities of our DFT code, with the cells pooled. A participation ratio is 1 where all atoms share a mode's energy equally.", "known_error": "They weren't checked against measurements. In four cells of various glasses, VASP's wavenumbers agreed within about 5 cm⁻¹ (root mean square). So small a cell describes the lowest band poorly, and overstates a localised mode's participation ratio.", "columns": ["per cent of the modes", "their mean diffusivity in mm²/s", "per cent of the conductivity at 300 K", "their mean participation ratio at Γ", "per cent of the infrared intensity at Γ, by the Born charges of cells 1, 4 and 6"], "by_wavenumber_per_cm": {"0 to 20": [1.6, 0.593, 7.8, 0.3, 0.2], "20 to 40": [7.6, 0.335, 20.8, 0.42, 2.2], "40 to 60": [11.7, 0.241, 22.9, 0.48, 3.8], "60 to 80": [12.9, 0.18, 18.7, 0.48, 5.9], "80 to 100": [11.3, 0.127, 11.6, 0.46, 6.8], "100 to 120": [7.0, 0.079, 4.4, 0.33, 5.9], "120 to 140": [6.1, 0.06, 2.9, 0.24, 11.6], "140 to 160": [7.1, 0.059, 3.3, 0.24, 13.5], "160 to 180": [6.8, 0.046, 2.4, 0.2, 10.3], "180 to 200": [6.5, 0.038, 1.9, 0.17, 11.6], "200 to 220": [6.2, 0.032, 1.5, 0.16, 10.8], "220 to 240": [5.6, 0.025, 1.0, 0.13, 6.9], "240 to 260": [4.1, 0.017, 0.5, 0.09, 6.0], "260 to 280": [3.4, 0.011, 0.3, 0.07, 2.7], "280 to 300": [1.8, 0.003, 0.0, 0.04, 1.5], "300 to 320": [0.2, 0.001, 0.0, 0.03, 0.2]}}, "dielectric_response": {"method": "Perturbation theory in r²SCAN+rVV10 by our DFT code, on one shifted k-point, with the ions' part from the harmonic modes at Γ. One soft mode can dominate that part in a cell, so these are medians over cells 1, 4 and 6.", "known_error": "These weren't checked against measurements, and defect levels in a quenched cell's gap can inflate them. In 99 chalcogenide cells the electronic constant was a median 6% above that of a method in VASP, and the static one 9%. In cells 1, 4 and 6, the program warned that the k-points may be too few for this response.", "electronic_dielectric_constant": 14.4, "static_dielectric_constant": 26.4, "mean_born_charges_e": {"Ge": 2.23, "Se": -2.2, "Te": -1.61}}, "run_times": ["r²SCAN+rVV10 relaxation, perturbation theory with a field and Allen–Feldman sums in our DFT code, 3 runs (100 atoms): 1,040 to 1,135 s each on 16 vCPUs (AMD EPYC).", "r²SCAN+rVV10 relaxation, perturbation theory and Allen–Feldman sums in our DFT code, 3 runs (100 atoms): 842 to 907 s each on 16 vCPUs (AMD EPYC)."]}